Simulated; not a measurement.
{"reaction": "[Sc(C₃H₂O₄)(H₂O)₄]⁺ + H₂O ⇌ [Sc(C₃H₂O₄)(OH)(H₂O)₄] + H⁺", "what": "Loss of a proton from Sc(III) with 1 × malonate, at a net charge of +1", "ligand": {"name": "malonate", "as_a_neutral_molecule": "C₃H₄O₄", "SMILES_without_its_movable_protons,_and_with_its_donors_numbered": "[O-:1]C(=[O:2])CC([O-:3])=[O:4]"}, "about": "An equilibrium in water at 25 °C and infinite dilution, of the sort that decides what wet etches, cleans and polishes dissolve and keep in solution. A complex here has one central atom, and is given in its lowest form found, with whatever number of bound waters that has. Ions and ligands are crossed to fill series, so many of these species would really precipitate, polymerise or react further, or form too slowly to be seen, and none of that is considered.", "series": ["Loss of a proton from M(III) with 1 × malonate, at a net charge of +1", "Loss of a proton from Sc(III) with 1 × L, at a net charge of +1", "Loss of a proton from Sc(III) with n × malonate, at a net charge of +3 − 2n", "Loss of a proton from Sc(III) with 1 × malonate, at a net charge of q"], "method": {"solvent": "There are two models of the water, both inside a continuum. The fuller one gives each solute 12 explicit outer waters, beyond any that are bound to its centre. The other has no outer waters. The continuum has no hydrogen bonds, and hydrates small or highly charged ions too weakly, so without outer waters a reaction that neutralises charge is often too favourable by many powers of ten.", "structures": "The learned potential OrbMol-v2, with a cheap continuum and corrections from DFT, searched the number of bound waters, the donors, the protons' places, the shape and the conformation. The lowest forms were then relaxed in B3LYP-D4 by PySCF, in C-PCM water with SMD's radii, with def2-SVP on H to F, def2-TZVP on heavier atoms (less the main groups' f functions), and diffuse functions on N, chalcogens and halogens. They were ranked by their free energy in ωB97M-V, the main method, less 8 kJ/mol for each bound water, which is our estimate of its gain from outer waters. The lowest was given outer waters, as were any close second and any likely form with one or two more bound waters, which may last only among outer ones. The lowest of those was then taken, by that method and the potential's vibrations, or by DFT's own where those were in doubt. It's used in every method. The model with no outer waters uses the form from which that cluster was begun, which needn't be its own lowest. Except under its clusters, a species is described below as it is with no outer waters.", "outer_waters": "The learned potential searched about 250 arrangements of the outer waters on that form, and B3LYP-D4 relaxed the whole of the likeliest cluster in which the solute keeps its protons and ligands. Its vibrations are from one-sided differences of DFT's forces, less the potential's estimate of their anharmonic error. A solute X has the chemical potential of X(H₂O)₁₂, less that of (H₂O)₁₂ at a twelfth of the liquid's concentration. One minimum so stands for the liquid's many arrangements. Bound waters may come off as it relaxes, which leaves more than 12 outer ones, and those further ones are subtracted at water's own chemical potential. The solute's conformation isn't searched again among the waters, so it may keep an inner hydrogen bond that they would really open. A free ligand, or an ion with only water's ligands, usually has the mean of two or three independent searches. Any CCSD(T) value with outer waters is ωB97M-V's, plus what CCSD(T) changes in the reaction without them, in which each proton is for this counted as H₃O⁺ less H₂O. There is none if a species has another form among the waters.", "free_energies": "All methods share the terms for nuclear motion: a rigid rotor with B3LYP-D4's unscaled harmonic vibrations, from differences of its forces, with Grimme's free-rotor entropy for modes under about 100 cm⁻¹. Small imaginary wavenumbers, which waters' nearly free turns often give, count as real. The terms include the spin's multiplicity and the symmetry number, which for a complex and its clusters is that of its donors on the nearest ideal polyhedron, halved if it's chiral and its ligand isn't. A linear complex has the whole molecule's, if that is larger. Other forms, conformers and orbital degeneracy aren't counted. Solutes are at 1 mol/L, and water is the pure liquid.", "energies": "Final energies are single points by PySCF, in the def2-TZVPD basis with density fitting, in SMD's continuum of water at 25 °C, with SMD18's radii for Br and I and at least 2 Å for each metal. Elements past Kr have def2's scalar-relativistic core potentials, and there is no other relativity, no spin–orbit coupling and no counterpoise correction. The second continuum is C-PCM, with 1.2 times the van der Waals radii (1.32 Å for H, and at least 2.4 Å for metals) and no surface tensions. The values in a vacuum are on the same structures. There most ions with two or more negative charges don't bind their last electrons, which only the basis holds in. CCSD(T) is a composite estimate of its basis limit in a vacuum, with ωB97M-V's solvation energy added: Hartree–Fock in quadruple zeta, MP2's correlation extrapolated from triple and quadruple zeta (both by PySCF), and Psi4's DLPNO-CCSD(T) less its local MP2 in triple zeta, with its normal cut-offs, but for a tight one on pairs and looser ones on triples. The bases are jun-cc-pV(n+d)Z for H, B to F and Al to Cl, cc-pwCVnZ for the d block, and aug-cc-pwCVnZ less its highest diffuse shell for the heavier p block, with core potentials from Cu on. The d block's outer cores and the heavier p block's d shells are correlated, and other cores are frozen. On 14 small reactions of ours, the local approximation was 0.014 eV (0.6% of their mean size) from canonical CCSD(T) on average, and at most 0.04 eV (3%), and bound every complex a little too weakly.", "water": "With outer waters, a water molecule's chemical potential is the step from (H₂O)₁₂ to (H₂O)₁₃, by the means of about 16 searches of each. Without them, it's that of one molecule in the continuum, at 55.34 mol/L.", "protons": "With outer waters, the proton's chemical potential is calculated, as the step from (H₂O)₁₂ to H⁺(H₂O)₁₂. Without them it isn't calculated: its hydration free energy is −1112.5 kJ/mol, which Tissandier and colleagues derived from measurements (as given by Kelly, Cramer and Truhlar, J. Phys. Chem. B 111, 408).", "properties": "Charges, spins and Wiberg's bond orders are of ωB97M-V's orbitals in SMD, in intrinsic atomic orbitals that are built on the free atoms' Hartree–Fock orbitals. The frontier levels are that calculation's too, where the lowest empty one is often a diffuse state, and the dipole is about the centre of mass.", "tests": "Of 464 species that were searched again with twice the starts, 13 came out over 14 kJ/mol lower with outer waters, which is 2.5 powers of ten in a constant, and 13 as much higher. The largest fall was 25 kJ/mol. Of 925 searches of outer waters on ions that had several, 1 ended over 25 kJ/mol above their middle one, or the lower of two. Such a stray is left out, but wouldn't be noticed in a complex with a ligand, which nearly always has only one. In 189 reactions with no outer waters, ωB97M-V/def2-QZVPPD was 2.9 kJ/mol from the main method on average (4.2% of their free energies' mean size). In 189 reactions with no outer waters, ωB97M-V by Psi4 was 0.9 kJ/mol from the main method on average (1.3% of their free energies' mean size).", "runs": "The runs below include those on rival forms, whose warnings needn't apply to the forms that are used."}, "results": [{"model": "with 12 outer waters", "equation": "[Sc(C₃H₂O₄)(H₂O)₄]⁺ + H₂O ⇌ [Sc(C₃H₂O₄)(OH)(H₂O)₄] + H⁺", "known_error": "Against 183 pKa values of complexes and oxoacids that were measured, or follow from measured constants, ωB97M-V's values with 12 outer waters were 1.6 powers of ten off on average (26% of their mean size), with a mean error of −0.3. The other methods' average misses were: PBE0-D3(BJ) 2.2, r²SCAN-D4 2.6, CCSD(T) 2.1 (on 81). Between like-charged cases that differ only in the ion or the ligand, the 1548 changes were off by 55% of their measured mean size, and 90% of the 1221 of a power of ten or more had the right sign. Within one oxidation state, the 563 changes were off by 80% of their measured mean size, and 85% of the 362 of a power of ten or more had the right sign. The check of ωB97M-V, whose marks were 2 powers of ten, 50% and 85%, was missed. For the 50 with this case's charges, the mean error was −0.1, with a standard deviation of 2.5. For the 4 with this ion, the mean error was −0.2. Too few have this ligand to give an error for those.", "scatter": "Independent searches of one solute's outer waters scatter by about 6 kJ/mol, which here is a standard deviation of about 1.4 in the value.", "pKa": {"ωB97M-V": 6.6, "PBE0-D3(BJ)": 9.2, "r²SCAN-D4": 5.8, "CCSD(T)": 8.3}, "agreement": "The 4 methods agree in sign, and span 3.4, or 52% of ωB97M-V's value. They share the structures and the model of the water, whose errors aren't in that spread."}, {"model": "with no outer waters", "equation": "[Sc(C₃H₂O₄)(H₂O)₄]⁺ + H₂O ⇌ [Sc(C₃H₂O₄)(OH)(H₂O)₄] + H⁺", "known_error": "Against 184 pKa values of complexes and oxoacids that were measured, or follow from measured constants, ωB97M-V's values with no outer waters were 3.7 powers of ten off on average (61% of their mean size), with a mean error of −1.6. The other methods' average misses were: PBE0-D3(BJ) 3.7, r²SCAN-D4 3.6, LC-ωPBE-D3(BJ) 3.8, CCSD(T) 4.3 (on 98). Between like-charged cases that differ only in the ion or the ligand, the 1583 changes were off by 91% of their measured mean size, and 87% of the 1256 of a power of ten or more had the right sign. Within one oxidation state, the 564 changes were off by 118% of their measured mean size, and 85% of the 363 of a power of ten or more had the right sign. The check of ωB97M-V, whose marks were 2 powers of ten, 50% and 85%, was missed. For the 50 with this case's charges, the mean error was −2.6, with a standard deviation of 3.1. For the 4 with this ion, the mean error was −1.9. Too few have this ligand to give an error for those.", "pKa": {"ωB97M-V": 4.2, "PBE0-D3(BJ)": 7.8, "r²SCAN-D4": 4.7, "LC-ωPBE-D3(BJ)": 8.4, "CCSD(T)": 7.5}, "agreement": "The 5 methods agree in sign, and span 4.2, or 100% of ωB97M-V's value. They share the structures and the model of the water, whose errors aren't in that spread.", "in_another_continuum": {"ωB97M-V in C-PCM": 0.8}}], "free_energy's_parts_kJ_per_mol": {"ωB97M-V energy in a vacuum": 912.2, "ωB97M-V SMD solvation": 240.8, "the protons' cited hydration": -1112.5, "B3LYP-D4 nuclear motion, with spin and symmetry": -16.6, "total with no outer waters": 23.8, "ωB97M-V change to the model with outer waters": 14.0, "total with 12 outer waters": 37.8}, "species": [{"species": "[Sc(C₃H₂O₄)(H₂O)₄]⁺", "spin": "singlet", "coordination_number": 6, "shape": "octahedral", "opposite_each_other": ["H₂O and H₂O", "H₂O and carboxyl O of C₃H₂O₄", "H₂O and carboxyl O of C₃H₂O₄"], "bonds_to_the_centre": [{"donor": "carboxyl O of C₃H₂O₄", "B3LYP-D4_lengths_Å": [2.015, 2.025], "ωB97M-V_bond_orders": [0.57, 0.55]}, {"donor": "H₂O", "B3LYP-D4_lengths_Å": [2.164, 2.168, 2.175, 2.192], "ωB97M-V_bond_orders": [0.36, 0.36, 0.34, 0.33]}], "ωB97M-V_charges_e": {"Sc": 1.47, "C₃H₂O₄": -1.28, "H₂O, on average": 0.2}, "most_positive_proton": {"on": "O", "ωB97M-V_charge_e": 0.449, "B3LYP-D4_bond_length_Å": 0.971}, "ωB97M-V_levels_eV": {"highest filled": -10.144, "lowest empty": 0.402}, "ωB97M-V_dipole_D": 27.11, "ωB97M-V_SMD_solvation_energy_kJ_per_mol": -525.2, "CCSD_T1_diagnostic": 0.0164, "B3LYP-D4_zero_point_energy_kJ_per_mol": 394.5, "symmetry_number": 2, "searched": {"relaxations by the learned potential": 440, "constitutions ranked by DFT": 52, "forms that DFT began to relax": 14}, "other_forms": [{"form": "[Sc(C₃H₂O₄)(H₂O)₅]⁺", "spin": "singlet", "shape": "capped trigonal prismatic", "donors": {"carboxyl O of C₃H₂O₄": 2, "H₂O": 5}, "free_energy_above_it_with_no_outer_waters_kJ_per_mol": {"ωB97M-V": 6.6, "PBE0-D3(BJ)": 12.0, "r²SCAN-D4": 3.8, "LC-ωPBE-D3(BJ)": 13.8}}, {"form": "[Sc(C₃H₂O₄)(H₂O)₆]⁺", "spin": "singlet", "shape": "square antiprismatic", "donors": {"carboxyl O of C₃H₂O₄": 2, "H₂O": 6}, "free_energy_above_it_with_no_outer_waters_kJ_per_mol": {"ωB97M-V": 23.5, "PBE0-D3(BJ)": 35.8, "r²SCAN-D4": 19.6, "LC-ωPBE-D3(BJ)": 38.1}}], "B3LYP-D4_harmonic_wavenumbers_cm⁻¹": "37 47 55 72 81 84 96 109 118 119 128 134 148 153 164 188 240 255 265 266 288 326 361 379 385 392 400 457 488 490 496 522 556 651 719 804 958 969 978 1167 1294 1301 1383 1389 1562 1564 1570 1572 1636 1665 3045 3163 3739 3742 3746 3748 3817 3819 3824 3827", "B3LYP-D4_atoms_Å": "Sc 0.000 0.000 0.000; O -1.551 -1.283 -0.082; C -2.593 -1.495 0.666; O -3.567 -2.143 0.281; C -2.549 -0.942 2.086; C -2.037 0.487 2.250; O -0.993 0.827 1.559; O -2.591 1.252 3.042; H -3.535 -1.039 2.553; H -1.843 -1.585 2.644; O 1.567 1.483 0.278; O 1.150 -1.367 1.228; O -0.861 1.290 -1.510; O 1.117 -0.886 -1.665; H -1.589 0.982 -2.075; H 1.545 -1.756 -1.609; H 2.122 -1.364 1.242; H 1.650 2.058 1.056; H 2.432 1.467 -0.163; H 0.842 -0.767 -2.589; H -0.327 1.901 -2.044; H 0.872 -2.293 1.325", "forms_compared_with_outer_waters": {"about": "Each is from its own search, and as DFT left it. Their free energies are by ωB97M-V and the learned potential's vibrations, and are unsure by about 10 kJ/mol. ", "forms": [{"form": "[Sc(C₃H₂O₄)(H₂O)₄]⁺", "spin": "singlet", "shape": "octahedral", "donors": {"carboxyl O of C₃H₂O₄": 2, "H₂O": 4}, "free_energy_kJ_per_mol": 0}, {"form": "[Sc(C₃H₂O₄)(H₂O)₆]⁺", "spin": "singlet", "shape": "square antiprismatic", "donors": {"carboxyl O of C₃H₂O₄": 2, "H₂O": 6}, "free_energy_kJ_per_mol": 9}, {"form": "[Sc(C₃H₂O₄)(H₂O)₅]⁺", "spin": "singlet", "shape": "capped trigonal prismatic", "donors": {"carboxyl O of C₃H₂O₄": 2, "H₂O": 5}, "free_energy_kJ_per_mol": 13}]}, "its_clusters_with_outer_waters": [{"hydrogen_bonds_given_to_the_outer_waters": 8, "hydrogen_bonds_taken_from_them": 3, "ωB97M-V_charge_on_them_e": 0.52, "B3LYP-D4_bonds_to_the_centre_Å": {"carboxyl O of C₃H₂O₄": [2.066, 2.09], "H₂O": [2.119, 2.121, 2.146, 2.152]}, "ωB97M-V_chemical_potential_less_that_with_no_outer_waters_kJ_per_mol": -53.9}], "the_first_cluster's_B3LYP-D4_atoms_Å": "Sc 0.000 0.000 0.000; O -1.638 -1.282 -0.212; C -2.715 -1.432 0.484; O -3.751 -1.927 0.014; C -2.677 -1.025 1.949; C -2.117 0.361 2.248; O -1.129 0.778 1.545; O -2.607 1.024 3.179; H -3.673 -1.127 2.393; H -2.003 -1.739 2.456; O 1.355 1.579 0.399; O 0.965 -1.274 1.394; O -0.868 1.242 -1.528; O 1.181 -0.910 -1.544; H -1.455 0.771 -2.188; H 1.403 -1.878 -1.538; H 1.188 -0.904 2.295; H 1.433 2.005 1.293; H 2.027 1.954 -0.238; H 0.935 -0.702 -2.486; H -0.235 1.760 -2.085; H 1.523 -2.087 1.237; O 0.405 -0.318 -4.049; H -0.584 -0.326 -3.968; H 0.636 -0.895 -4.792; O -2.207 -0.023 -3.454; H -2.695 0.595 -4.048; H -2.845 -0.742 -3.207; O -1.103 3.274 3.630; H -1.673 2.473 3.490; H -1.193 3.490 4.571; O -1.193 -3.515 -1.841; H -1.387 -2.690 -1.339; H -1.499 -3.332 -2.742; O 1.447 -0.136 3.745; H 1.496 0.826 3.520; H 2.302 -0.350 4.147; O 0.968 2.240 -3.291; H 0.762 2.934 -3.935; H 0.881 1.382 -3.771; O 1.379 2.486 2.916; H 0.488 2.831 3.203; H 2.034 3.128 3.231; O 2.982 2.523 -1.467; H 3.714 1.919 -1.665; H 2.349 2.424 -2.220; O 1.480 -3.585 -1.617; H 1.919 -3.989 -2.381; H 0.500 -3.685 -1.762; O 2.374 -3.486 0.949; H 2.132 -3.636 0.004; H 3.330 -3.324 0.944; O -3.996 -1.930 -2.707; H -3.790 -2.815 -3.045; H -3.884 -1.999 -1.724; O -3.540 1.734 -5.104; H -3.068 1.892 -5.937; H -3.619 2.613 -4.701"}, {"species": "[Sc(C₃H₂O₄)(OH)(H₂O)₄]", "spin": "singlet", "coordination_number": 7, "shape": "pentagonal bipyramidal", "opposite_each_other": ["H₂O and OH"], "bonds_to_the_centre": [{"donor": "carboxyl O of C₃H₂O₄", "B3LYP-D4_lengths_Å": [2.13, 2.132], "ωB97M-V_bond_orders": [0.43, 0.42]}, {"donor": "OH", "B3LYP-D4_lengths_Å": [1.954], "ωB97M-V_bond_orders": [0.81]}, {"donor": "H₂O", "B3LYP-D4_lengths_Å": [2.264, 2.286, 2.315, 2.343], "ωB97M-V_bond_orders": [0.28, 0.27, 0.26, 0.25]}], "ωB97M-V_charges_e": {"Sc": 1.36, "C₃H₂O₄": -1.43, "H₂O, on average": 0.15, "OH": -0.52}, "most_positive_proton": {"on": "O", "ωB97M-V_charge_e": 0.435, "B3LYP-D4_bond_length_Å": 0.97}, "ωB97M-V_levels_eV": {"highest filled": -9.856, "lowest empty": 0.493}, "ωB97M-V_dipole_D": 26.6, "ωB97M-V_SMD_solvation_energy_kJ_per_mol": -315.2, "CCSD_T1_diagnostic": 0.016, "B3LYP-D4_zero_point_energy_kJ_per_mol": 428.6, "symmetry_number": 1, "searched": {"relaxations by the learned potential": 220, "constitutions ranked by DFT": 32, "forms that DFT began to relax": 9}, "other_forms": [{"form": "[Sc(C₃H₂O₄)(OH)(H₂O)₃]", "spin": "singlet", "shape": "octahedral", "donors": {"carboxyl O of C₃H₂O₄": 2, "H₂O": 3, "OH": 1}, "free_energy_above_it_with_no_outer_waters_kJ_per_mol": {"ωB97M-V": -10.6, "PBE0-D3(BJ)": -15.3, "r²SCAN-D4": -7.3, "LC-ωPBE-D3(BJ)": -17.8}}], "B3LYP-D4_harmonic_wavenumbers_cm⁻¹": "25 36 39 58 80 84 89 108 116 133 150 157 169 180 185 191 205 221 226 247 258 272 288 308 313 324 377 382 390 408 419 448 470 523 538 553 568 580 652 710 811 964 973 975 1159 1287 1343 1394 1429 1538 1554 1566 1581 1606 1629 3047 3159 3740 3747 3755 3758 3828 3832 3833 3833 3837", "B3LYP-D4_atoms_Å": "Sc 0.000 0.000 0.000; O 3.794 -1.708 1.089; C 2.917 -0.850 0.895; O 1.782 -1.115 0.354; C 3.181 0.600 1.283; C 2.047 1.265 2.056; O 0.851 1.087 1.622; O 2.312 1.964 3.048; H 3.288 1.165 0.339; H 4.120 0.682 1.841; O -1.662 1.147 1.071; O 0.605 1.317 -1.311; O -0.956 -1.624 1.254; O 0.178 -1.688 -1.575; O -1.994 -0.071 -1.227; H -2.313 1.615 0.525; H -1.278 1.803 1.676; H 0.424 1.284 -2.260; H -1.906 -1.596 1.449; H -0.747 -2.552 1.062; H -0.580 -2.267 -1.748; H 0.903 -2.266 -1.284; H -2.682 -0.672 -0.898; H -1.913 -0.271 -2.173", "forms_compared_with_outer_waters": {"about": "Each is from its own search, and as DFT left it. Their free energies are by ωB97M-V and the learned potential's vibrations, and are unsure by about 10 kJ/mol. ", "forms": [{"form": "[Sc(C₃H₂O₄)(OH)(H₂O)₄]", "spin": "singlet", "shape": "pentagonal bipyramidal", "donors": {"carboxyl O of C₃H₂O₄": 2, "H₂O": 4, "OH": 1}, "free_energy_kJ_per_mol": 0}, {"form": "[Sc(C₃H₂O₄)(OH)(H₂O)₃]", "spin": "singlet", "shape": "octahedral", "donors": {"carboxyl O of C₃H₂O₄": 2, "H₂O": 3, "OH": 1}, "free_energy_kJ_per_mol": 1}]}, "its_clusters_with_outer_waters": [{"hydrogen_bonds_given_to_the_outer_waters": 8, "hydrogen_bonds_taken_from_them": 6, "ωB97M-V_charge_on_them_e": 0.12, "B3LYP-D4_bonds_to_the_centre_Å": {"carboxyl O of C₃H₂O₄": [2.138, 2.172], "OH": [2.026], "H₂O": [2.192, 2.202, 2.293, 2.334]}, "ωB97M-V_chemical_potential_less_that_with_no_outer_waters_kJ_per_mol": -37.9}], "the_first_cluster's_B3LYP-D4_atoms_Å": "Sc 0.000 0.000 0.000; O 3.927 -1.453 0.821; C 2.998 -0.618 0.742; O 1.993 -0.773 -0.029; C 3.036 0.637 1.595; C 1.797 0.785 2.472; O 0.704 0.274 2.037; O 1.871 1.403 3.549; H 3.038 1.509 0.918; H 3.940 0.677 2.212; O -1.520 1.102 1.151; O 0.452 1.800 -0.814; O -0.803 -1.940 0.628; O 0.377 -0.940 -2.058; O -2.005 -0.130 -1.188; H -2.318 1.551 0.797; H -1.187 1.658 1.890; H 1.127 1.775 -1.517; H -1.763 -1.934 0.852; H -0.310 -2.531 1.259; H -0.471 -0.996 -2.525; H 0.743 -1.871 -2.031; H -2.719 -0.430 -0.582; H -2.239 0.768 -1.503; O 0.754 -3.461 2.173; H 1.482 -3.686 1.543; H 0.385 -4.314 2.450; O 0.637 3.886 0.844; H 0.580 3.120 0.201; H 0.182 4.620 0.406; O -1.887 2.598 -1.822; H -0.957 2.396 -1.504; H -1.806 3.004 -2.696; O -3.609 -0.083 3.266; H -2.692 -0.322 3.543; H -3.598 0.900 3.213; O 1.322 -3.436 -2.012; H 1.840 -3.614 -1.187; H 0.575 -4.053 -1.976; O -0.592 2.904 3.077; H -0.159 3.364 2.313; H 0.134 2.387 3.482; O -3.444 2.754 3.097; H -2.475 2.855 3.203; H -3.579 2.835 2.133; O -1.000 -0.757 3.939; H -0.405 -0.352 3.262; H -0.859 -1.711 3.844; O 2.748 -3.822 0.300; H 3.285 -2.994 0.434; H 3.369 -4.563 0.360; O -3.470 -1.321 0.845; H -4.214 -1.936 0.769; H -3.597 -0.838 1.706; O 2.220 0.957 -2.990; H 1.596 0.222 -2.800; H 1.978 1.267 -3.875; O -3.671 2.584 0.223; H -3.136 2.744 -0.592; H -4.416 2.033 -0.062"}], "run_times": ["a search by a learned potential (OrbMol-v2, with a cheap continuum), with single points by B3LYP-D4 in C-PCM water in PySCF (31 atoms): 802 s on 16 vCPUs (AMD EPYC).", "relaxation of the likeliest forms by B3LYP-D4 in C-PCM water, in PySCF, 3 runs (28 to 31 atoms): 1,066 to 1,194 s each on 16 vCPUs (AMD EPYC).", "a search by a learned potential (OrbMol-v2, with a cheap continuum), with single points and forces by B3LYP-D4 in C-PCM water in PySCF, 2 runs (30 to 31 atoms): 776 to 983 s each on 16 vCPUs (AMD EPYC).", "a search by a learned potential (OrbMol-v2, with a cheap continuum), with single points by B3LYP-D4 in C-PCM water in PySCF (3 atoms): 18 s on 8 vCPUs (AMD EPYC).", "relaxation of the likeliest forms by B3LYP-D4 in C-PCM water, in PySCF (3 atoms): 17 s on 4 vCPUs (AMD EPYC).", "vibrations by B3LYP-D4 in C-PCM water, in PySCF (3 atoms): 5 s on 4 vCPUs (AMD EPYC).", "def2-TZVPD single points in PySCF, in four functionals in SMD water, and in ωB97M-V also in C-PCM and a vacuum, 5 runs (3 to 24 atoms): 11 to 1,301 s each on 4 vCPUs (AMD EPYC, Intel Xeon).", "def2-TZVPD single points in PySCF, in four functionals in SMD water, and in ωB97M-V also in C-PCM and a vacuum, 7 runs (25 to 31 atoms): 704 to 1,228 s each on 8 vCPUs (AMD EPYC, Intel Xeon).", "vibrations by B3LYP-D4 in C-PCM water, in PySCF, 5 runs (21 to 28 atoms): 577 to 1,533 s each on 16 vCPUs (AMD EPYC, Intel Xeon).", "a search for forms with more bound waters by a learned potential (OrbMol-v2, with a cheap continuum), with single points by B3LYP-D4 in C-PCM water in PySCF, 2 runs (27 to 28 atoms): 99 to 129 s each on 8 vCPUs (AMD EPYC, Intel Xeon).", "a search of outer waters by a learned potential (OrbMol-v2, with a cheap continuum), 6 runs (57 to 64 atoms): 726 to 1,894 s each on 32 vCPUs (AMD EPYC, Intel Xeon).", "relaxation with outer waters by B3LYP-D4 in C-PCM water, in PySCF, 4 runs (60 to 64 atoms): 1,026 to 2,330 s each on 32 vCPUs (AMD EPYC, Intel Xeon).", "def2-TZVPD single points in PySCF, in three functionals in SMD water, 6 runs (57 to 64 atoms): 984 to 1,427 s each on 32 vCPUs (AMD EPYC, Intel Xeon).", "relaxation with outer waters by B3LYP-D4 in C-PCM water, in PySCF, 2 runs (57 to 58 atoms): 872 to 1,407 s each on 16 vCPUs (AMD EPYC).", "vibrations with outer waters by B3LYP-D4 in C-PCM water, in PySCF, 6 runs (58 to 60 atoms): 1,933 to 2,816 s each on 32 vCPUs (AMD EPYC)."]}